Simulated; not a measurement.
{"property": "how strain changes a hop's barrier", "host": "bcc W", "formula": "W", "defect": "Mo on a site of W paired with a vacancy of W", "symbol": "Mo_W–v_W", "method": "Plane-wave PAW DFT, in a supercell of 128 sites with 4×4×4 k-points, Methfessel–Paxton smearing of 0.2 eV and the defect's own symmetry, at 0 K and without vibrations, dispersion or spin–orbit coupling. The starts are the lowest form and the highest saddle of the lowest path for long-range travel that a search with elastic bands had found in r²SCAN, without strain and with an older build. That path keeps the vacancy within 4.5 Å of the guest. PBEsol relaxed the atoms to 0.005 eV/Å without strain, and to 0.01 at each strain of the series. The saddle, to twice those forces, came from a minimum-mode search on 2×2×2 k-points that tested its curvature and order once but not its ends, and was mostly followed by relaxations across that mode and our own Newton steps along it. r²SCAN and RPBE each moved the atoms again, without strain. Each method has its own lattice and elastic constants, and its cutoff's middle is 390 eV in PBEsol, 450 eV in r²SCAN and 390 eV in RPBE. Each relaxed cell was searched for lower electronic states of that symmetry. A strained one starts from the unstrained structure and magnetic order, so another form may come lower under strain. Dipoles come from the stress less the perfect supercell's, averaged over the defect's own symmetry.", "known_error": "This kind missed its check against measurements. The main methods missed five measured migration volumes, all small and four of them in metals, by 93% of their mean size on average, and one in its sign. PBEsol came within 15% on average of ten activation volumes of diffusion in Cu, Ag, Au and Al, but those are mostly the vacancy's formation. Five interstitials' anisotropies at rest in bcc metals came within 4% on average, though four were measured only as one range. No compound or saddle's anisotropy was checked. The k-mesh suits the barrier and the migration volume, in which its error mostly cancels, but is coarse for each state's own relaxation volume and dipole. ", "definitions": "Strain and stress are positive in tension. The conventional cell's a lies along x and its b in the plane of x and y, and tensors are listed as xx, yy, zz, yz, xz and xy. The elastic dipole is minus the formation energy's slope in the strain, with the atoms' chemical potentials fixed. The relaxation volume is that energy's slope in the pressure, where 1 Å³ is 6.24 meV/GPa. It's the crystal's change of volume at a fixed number of sites. An atom's listed neighbours are only its nearest, and may leave out bonds that are over about a tenth longer. So these volumes and the series leave out the new site that a vacancy's atom may take elsewhere, which its formation volume and enthalpy would include. The barrier is the saddle's energy over the lowest form's, which needn't lie beside it, and leaves out the defect's formation. The migration dipole is the saddle's less the mean over the lowest form's orientations, and a positive migration volume means that pressure raises the barrier. Under biaxial strain the crystal is a film on the named plane with a free face, and under uniaxial stress a bar along the named direction with free sides, both by linear elasticity. Slopes are for the printed orientation under each equivalent plane or direction. The series takes at each sign the one that lowers the energy most, as if the defect could turn, and does so for the form and the saddle separately, so it gives the easiest copy of this hop, which needn't be enough for long-range travel. The barrier's slopes hold only while a strain splits the lowest form's orientations by less than kT.", "notes": ["Another form lay within 0.15 eV of the lowest, and could fall below it under strain."], "host_crystal": {"space_group": "Im-3m", "a_b_c_Å": {"PBEsol": [3.154, 3.154, 3.154], "r²SCAN": [3.169, 3.169, 3.169], "RPBE": [3.197, 3.197, 3.197]}, "volume_per_atom_Å3": {"PBEsol": 15.69, "r²SCAN": 15.91, "RPBE": 16.34}, "bulk_modulus_GPa": {"PBEsol": 322, "r²SCAN": 319, "RPBE": 293}, "elastic_constants_in_PBEsol_GPa": {"C11": 549, "C12": 209, "C44": 149}}, "lowest_form": {"structure_in_PBEsol": {"point_group_within_0.04_Å": "3m", "in_words": "One Mo has 7 W at 2.70 to 2.73 Å, and lies on a site of W, which in the perfect crystal has 8 neighbours at a mean 2.73 Å. A site of W, which in the perfect crystal has 8 neighbours at a mean 2.73 Å, is empty, with 7 W at 2.70 to 2.71 Å and 1 Mo at 2.71 Å from its middle.", "nearest_atoms_Å": ["Mo -0.78 -0.78 0.78", "W 2.34 -0.78 -2.34", "W 2.34 2.34 0.78", "W -0.78 2.34 -2.34", "W 2.35 -0.78 0.78", "W -2.34 0.78 -0.78", "W -0.78 2.35 0.78", "W 0.78 0.78 2.34", "W 2.34 2.34 -2.34", "W 0.78 -2.34 -0.78", "W -0.78 -0.78 -2.35", "W -2.36 -2.36 -0.78", "W 0.78 -2.36 2.36", "W -2.36 0.78 2.36", "W -2.36 -2.36 2.36"]}, "Bader_charges_and_volumes_in_PBEsol": "Mo +0.17 e and 15.6 Å³", "elastic_dipole_eV": {"PBEsol": [-11.7, -11.7, -11.7, 0.0, 0.0, 0.0], "r²SCAN": [-11.4, -11.4, -11.4, 0.0, 0.0, 0.0], "RPBE": [-10.3, -10.3, -10.3, 0.0, 0.0, 0.0]}, "relaxation_volume_Å3": {"PBEsol": -5.8, "r²SCAN": -5.7, "RPBE": -5.7}}, "saddle": {"structure_in_PBEsol": {"point_group_within_0.04_Å": "m", "in_words": "One Mo has 7 W at 2.70 to 2.78 Å, and lies on a site of W, which in the perfect crystal has 8 neighbours at a mean 2.73 Å. A site of W, which in the perfect crystal has 8 neighbours at a mean 2.73 Å, is empty, with 1 W at 1.58 Å, 6 W at 2.66 to 2.76 Å and 1 Mo at 2.67 Å from its middle. The host's other largest moves are W by 1.15 Å.", "nearest_atoms_Å": ["Mo -0.78 -0.77 0.77", "W -0.14 1.68 -1.68", "W 2.31 -0.76 -2.32", "W 2.31 2.32 0.76", "W -2.44 0.74 -0.74", "W 0.77 0.77 2.36", "W 0.77 -2.36 -0.77", "W 2.35 -0.80 0.80", "W -2.38 -2.39 -0.76", "W -2.38 0.76 2.39", "W -0.82 2.36 0.83", "W 2.37 2.36 -2.36", "W 0.77 -2.38 2.38", "W -0.82 -0.83 -2.36", "W -2.37 -2.37 2.37"]}, "Bader_charges_and_volumes_in_PBEsol": "Mo +0.18 e and 15.5 Å³", "elastic_dipole_eV": {"PBEsol": [-10.5, -10.5, -10.5, 3.0, -3.1, 3.1], "r²SCAN": [-9.8, -9.8, -9.8, 3.0, -3.1, 3.1], "RPBE": [-8.8, -8.8, -8.8, 2.9, -2.9, 2.9]}, "relaxation_volume_Å3": {"PBEsol": -5.2, "r²SCAN": -4.9, "RPBE": -4.8}}, "hop": {"largest_moves_between_its_ends": "W by (1.6, -1.6, 1.6) Å", "barrier_eV": {"PBEsol": 1.74, "r²SCAN": 1.91, "RPBE": 1.68}, "migration_dipole_eV": {"PBEsol": [1.2, 1.2, 1.2, 3.0, -3.1, 3.1], "r²SCAN": [1.6, 1.6, 1.6, 3.0, -3.1, 3.1], "RPBE": [1.5, 1.5, 1.5, 2.9, -2.9, 2.9]}, "migration_volume_Å3": {"PBEsol": 0.6, "r²SCAN": 0.8, "RPBE": 0.8}, "slopes_of_the_barrier": {"meV_per_%_of_biaxial_strain": {"(1 1 0), (1 0 -1)": {"PBEsol": 43, "r²SCAN": 36, "RPBE": 36}, "(1 -1 0), (1 0 1)": {"PBEsol": -71, "r²SCAN": -74, "RPBE": -71}, "(0 1 -1)": {"PBEsol": -70, "r²SCAN": -73, "RPBE": -69}, "(0 1 1)": {"PBEsol": 41, "r²SCAN": 35, "RPBE": 34}}, "meV_per_%_of_strain_under_uniaxial_stress": {"[1 0 0], [0 1 0], [0 0 1]": {"PBEsol": -5, "r²SCAN": -7, "RPBE": -7}}}, "classical_rates_with_an_assumed_prefactor_of_1e13_per_s": {"at_400_°C": {"log10_of_hops_per_s": {"PBEsol": 0.0, "r²SCAN": -1.3, "RPBE": 0.4}, "factor_at_1_GPa_of_pressure": {"PBEsol": 0.94, "r²SCAN": 0.92, "RPBE": 0.92}, "range_of_the_methods_in_decades": 1.7}}}, "agreement_of_the_methods": "Each of the defect's volumes and slopes has 3 methods. Of the 7 that aren't close to zero, they agree on every sign, and their range is a median 7% of the largest size.", "series_in_PBEsol": {"hydrostatic_pressure": {"volume_change_%": [-1.5, 0.0, 1.5], "pressure_GPa": [5.0, 0.0, -4.67], "lowest_form": {"mean_distance_from_Mo_to_its_7_nearest_W_Å": [2.705, 2.719, 2.733], "mean_distance_from_an_empty_site_of_W_to_its_neighbours_Å": [2.687, 2.704, 2.722]}, "saddle": {"mean_distance_from_Mo_to_its_7_nearest_W_Å": [2.719, 2.732, 2.746], "mean_distance_from_an_empty_site_of_W_to_its_neighbours_Å": [2.556, 2.571, 2.587]}, "barrier_eV": [1.757, 1.739, 1.721]}, "biaxial_strain_on_(1 1 0)_unless_another_is_named": {"strain_%": [-2.0, -1.0, 0.0, 1.0, 2.0], "stress_GPa": [-12.59, -5.97, 0.0, 5.35, 10.14], "volume_change_per_unit_strain": 1.17, "lowest_form": {"plane": ["(1 -1 0)", "(1 -1 0)", null, "(1 1 0)", "(1 1 0)"], "mean_distance_from_Mo_to_its_7_nearest_W_Å": [2.704, 2.712, 2.719, 2.733, 2.747], "mean_distance_from_an_empty_site_of_W_to_its_neighbours_Å": [2.677, 2.691, 2.704, 2.718, 2.732]}, "saddle": {"plane": ["(1 1 0)", "(1 1 0)", null, "(1 -1 0)", "(1 -1 0)"], "mean_distance_from_Mo_to_its_7_nearest_W_Å": [2.705, 2.719, 2.732, 2.74, 2.747], "mean_distance_from_an_empty_site_of_W_to_its_neighbours_Å": [2.544, 2.558, 2.571, 2.582, 2.592]}, "barrier_eV": [1.628, 1.691, 1.739, 1.666, 1.593]}, "uniaxial_stress_along_[1 0 0]_unless_another_is_named": {"strain_%": [-1.0, 0.0, 1.0], "stress_GPa": [-4.45, 0.0, 4.21], "volume_change_per_unit_strain": 0.45, "lowest_form": {"mean_distance_from_Mo_to_its_7_nearest_W_Å": [2.715, 2.719, 2.723], "mean_distance_from_an_empty_site_of_W_to_its_neighbours_Å": [2.699, 2.704, 2.71]}, "saddle": {"mean_distance_from_Mo_to_its_7_nearest_W_Å": [2.728, 2.732, 2.737], "mean_distance_from_an_empty_site_of_W_to_its_neighbours_Å": [2.567, 2.571, 2.576]}, "barrier_eV": [1.737, 1.739, 1.726]}}, "run_times": ["PBEsol relaxation and search for lower states of the perfect supercell, in the DFT code (128 atoms): 61 s on 32 vCPUs (AMD EPYC).", "PBEsol relaxation and search for lower states, in the DFT code (127 atoms): 746 s on 32 vCPUs (AMD EPYC 9755).", "PBEsol relaxations and searches for lower states under strain of the perfect supercell, in the DFT code, 4 runs (128 atoms): 158 to 628 s each on 32 vCPUs (AMD EPYC).", "PBEsol relaxations and searches for lower states under strain, in the DFT code, 3 runs (127 atoms): 1,259 to 7,416 s each on 32 vCPUs (AMD EPYC, AMD EPYC 9755, Intel Xeon).", "PBEsol saddle search, in the DFT code (127 atoms): 945 s on 32 vCPUs (AMD EPYC).", "PBEsol saddle search and search for lower states, in the DFT code (127 atoms): 1,125 s on 32 vCPUs (Intel Xeon).", "PBEsol saddle searches and searches for lower states under strain, in the DFT code, 3 runs (127 atoms): 2,366 to 2,868 s each on 32 vCPUs (AMD EPYC, Intel Xeon).", "PBEsol saddle searches and searches for lower states under strain, in the DFT code, in which at least one calculation stopped for want of memory (127 atoms): 1,879 s on 32 vCPUs (Intel Xeon).", "r²SCAN relaxation and search for lower states of the perfect supercell, in the DFT code (128 atoms): 78 s on 32 vCPUs (AMD EPYC).", "r²SCAN relaxation and search for lower states, in the DFT code (127 atoms): 1,340 s on 32 vCPUs (Intel Xeon).", "r²SCAN saddle search and search for lower states, in the DFT code (127 atoms): 2,344 s on 32 vCPUs (Intel Xeon).", "RPBE relaxation and search for lower states of the perfect supercell, in the DFT code (128 atoms): 65 s on 32 vCPUs (AMD EPYC).", "RPBE relaxation and search for lower states, in the DFT code (127 atoms): 1,144 s on 32 vCPUs (Intel Xeon).", "RPBE saddle search and search for lower states, in the DFT code (127 atoms): 1,052 s on 32 vCPUs (AMD EPYC)."]}